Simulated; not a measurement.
{"reaction": "Ag(iPrCp) → Ag + iPrCp", "what": "Loss of iPrCp from (isopropylcyclopentadienyl)silver as a radical, in the gas", "ligands": {"iPrCp": "isopropylcyclopentadienyl"}, "about": "Each species is calculated as one uncharged molecule in vacuum, in its lowest form found, whatever its form in a real solid, liquid or vapour. Molecules are chosen to fill series, and some have never been made.", "series": ["Loss of iPrCp from M(iPrCp) as a radical, in the gas", "Loss of X from AgX as a radical, in the gas"], "method": {"program": "The DFT code, in Gaussian basis sets, with all electrons and scalar relativity (X2C).", "structures": "Shapes, conformers and spins were searched with the learned potential OrbMol-v2. The lowest few of each spin were then relaxed in PBE0-D3(BJ), which also gave the harmonic vibrations. That used x2c-TZVPPall on C and H, and the energies' basis on other atoms.", "energies": "Single points on those structures, each with a search for lower electronic states, in x2c-TZVPPall (quadruple zeta from K on) with added diffuse functions, and with no counterpoise correction. Open shells are unrestricted, and so is a singlet where that lowers it. Each species has the spin that is lowest in ωB97M-V, which is the main method. ωB97M(2) is a double hybrid. Its second-order term can fail badly for a partly filled d shell, above all in the first row.", "CCSD(T)": "On restricted Hartree–Fock orbitals, in x2c-TZVPPall, plus MP2's change on going to x2c-QZVPPall with added diffuse functions. Hf to Hg instead have cc-pwCVTZ-PP and cc-pwCVQZ-PP, with core potentials. The valence is correlated, with any shells just under it, and the rest is frozen. It isn't extrapolated to a complete basis.", "thermal_terms": "An ideal gas at 1 bar, of rigid rotors with PBE0-D3(BJ)'s unscaled harmonic vibrations. The entropy of modes under about 100 cm⁻¹ is damped by Grimme's formula. Only one conformer counts, so entropies and free energies of floppy molecules are rough. All the methods share these terms, and the spin–orbit shift.", "charges_and_bond_orders": "Intrinsic charges and spin populations come from the DFT code's own form of intrinsic atomic orbitals, and bond orders are Wiberg–Mayer indices in similar orbitals.", "spin_orbit_coupling": "Its shift is that of self-consistent two-component PBE0, in a triple-zeta basis with spin–orbit core potentials on heavy atoms. A light degenerate radical has its first-order lowering instead, and a free F, Cl or Br atom has its hydride's shift plus that lowering (an atom's from the DFT code's built-in PBE atom)."}, "check_against_measurements": "This reaction counts as unchecked, as the check had too few cases like it. On 30 measured transition metals' bond enthalpies (nearly all to F, Cl or methyl, and none of them to Zr or Hf), ωB97M-V is off by a mean of 18 kJ/mol (4.8%), and passes the marks that were set beforehand.", "check_of_the_search": "Of 139 random reactions that were searched again, with 2.5 times the effort and other random starts, 0 of 263 species and 2 of 32 saddles came out over 4 kJ/mol lower. The largest fall in a barrier was 41 kJ/mol (13%). The reaction enthalpies moved by a mean of 0.1 kJ/mol (0.04%). That leaves out 1 whose repeat hadn't ended.", "products_less_reactants": {"enthalpy_at_298_K_kJ_per_mol": {"ωB97M-V": 140.8, "PBE0-D3(BJ)": 133.5, "r²SCAN-D4": 137.9, "ωB97M(2)": 144.2, "CCSD(T)": 148.5}, "agreement": "The 5 values agree on its sign. They span 15 kJ/mol, or 11% of ωB97M-V's.", "its_parts_kJ_per_mol": {"ωB97M-V electronic energy": 144.5, "spin–orbit shift": 0.6, "PBE0-D3(BJ) zero-point energy": -6.2, "heating to 298 K": 1.9}, "PBE0-D3(BJ)_entropy_at_298_K_J_per_mol_K": 130, "ωB97M-V_Gibbs_energy_at_1_bar_kJ_per_mol": {"298 K": 102, "500 K": 74, "700 K": 46}, "D3(BJ)_dispersion's_part_of_PBE0's_value_kJ_per_mol": 10.2}, "the_broken_bond_in_PBE0-D3(BJ)": {"ligand": "iPrCp", "binds": "by 1 of its 5 possible donor atoms", "distances_Å": {"Ag–C": [2.156, 2.757, 2.803, 3.474, 3.508]}, "sum_of_those_bonds'_orders": 0.9, "relaxed_force_constant_N_per_m": 126, "ligand's_intrinsic_charge_e": -0.47, "ligand's_Bader_charge_e": -0.34, "electronic_energy_to_part_the_unrelaxed_fragments_kJ_per_mol": 164, "their_relaxation_afterwards_kJ_per_mol": {"the rest": 0, "the ligand": -27}}, "ceilings_on_the_rate": {"method": "A rough ceiling, as no path was searched: the equilibrium constant, times the rate at which the two products would rejoin if every collision of hard spheres 5 Å across did so, and at most kT/h. A barrier to rejoining, a change of spin or the need to line up makes the real rate lower, perhaps by powers of ten. It's the forward rate alone, in the high-pressure limit, so a small molecule at a reactor's pressure can be far slower, and a surface far faster. The rates aren't checked against measurements, and an error of 10 kJ/mol changes one 8-fold at 300 °C. The methods share their entropies, whose error can be tenfold too, and isn't in the spread.", "200 °C": {"log10_of_the_rate_per_s": {"ωB97M-V": 1.1, "PBE0-D3(BJ)": 1.9, "r²SCAN-D4": 1.5, "ωB97M(2)": 0.8, "CCSD(T)": 0.3}, "spread_across_methods_in_powers_of_ten": 1.7, "in_ωB97M-V": {"set_by": "the products' parting", "ΔH_kJ_per_mol": 141, "log10_of_the_prefactor_of_exp(−ΔH/RT)_per_s": 16.7}}, "300 °C": {"log10_of_the_rate_per_s": {"ωB97M-V": 3.9, "PBE0-D3(BJ)": 4.5, "r²SCAN-D4": 4.1, "ωB97M(2)": 3.6, "CCSD(T)": 3.2}, "spread_across_methods_in_powers_of_ten": 1.4, "in_ωB97M-V": {"set_by": "the products' parting", "ΔH_kJ_per_mol": 141, "log10_of_the_prefactor_of_exp(−ΔH/RT)_per_s": 16.7}}, "400 °C": {"log10_of_the_rate_per_s": {"ωB97M-V": 5.8, "PBE0-D3(BJ)": 6.4, "r²SCAN-D4": 6.0, "ωB97M(2)": 5.5, "CCSD(T)": 5.2}, "spread_across_methods_in_powers_of_ten": 1.2, "in_ωB97M-V": {"set_by": "the products' parting", "ΔH_kJ_per_mol": 141, "log10_of_the_prefactor_of_exp(−ΔH/RT)_per_s": 16.7}}}, "species": [{"species": "Ag(iPrCp)", "name": "(isopropylcyclopentadienyl)silver", "formula": "C8H11Ag", "spin": "singlet", "spins_tried": ["singlet", "triplet"], "starts_relaxed": {"by the learned potential": 38, "by DFT, until clearly higher": 5}, "in_PBE0-D3(BJ)": {"bonds_to_the_centre": [{"ligand": "iPrCp", "count": 1, "binds": "by 1 of its 5 possible donor atoms", "distances_Å": {"Ag–C": [2.156, 2.757, 2.803, 3.474, 3.508]}, "sum_of_those_bonds'_orders": 0.9, "relaxed_force_constant_N_per_m": 126, "ligand's_intrinsic_charge_e": -0.47}], "centre's_charge_e": {"intrinsic": 0.47, "Bader": 0.34}, "dipole_moment_D": 3.46, "highest_filled_level_eV": -5.59, "orbital_gap_eV": 3.11, "zero_point_energy_kJ_per_mol": 437.2, "entropy_at_298_K_J_per_mol_K": 419, "strongest_harmonic_infrared_bands_[cm⁻¹,km/mol]": [[807, 48], [822, 48], [3041, 70], [3115, 65], [3124, 61]], "atoms_Å": "Ag 0.000 0.000 0.000; C -0.482 2.517 1.136; C -1.462 3.161 0.418; C -1.405 4.532 -0.189; C -2.492 5.432 0.396; C -0.039 5.183 -0.045; C -2.596 2.285 0.328; C -2.323 1.112 0.982; C -0.969 1.200 1.507; H 0.477 2.919 1.427; H -1.614 4.426 -1.262; H -2.318 5.587 1.464; H -3.482 4.989 0.283; H -2.497 6.408 -0.095; H 0.746 4.568 -0.489; H -0.024 6.159 -0.533; H 0.208 5.335 1.009; H -3.516 2.516 -0.192; H -2.997 0.283 1.142; H -0.665 0.703 2.424"}}, {"species": "Ag", "name": "silver atom", "formula": "Ag", "spin": "doublet", "⟨S²⟩_in_ωB97M-V": 0.75, "in_PBE0-D3(BJ)": {"centre's_intrinsic_spin_population": 1.0, "dipole_moment_D": 0.0, "highest_filled_level_eV": -5.29, "orbital_gap_eV": 2.48, "zero_point_energy_kJ_per_mol": 0.0, "entropy_at_298_K_J_per_mol_K": 173, "atoms_Å": "Ag 0.000 0.000 0.000"}}, {"species": "iPrCp", "name": "isopropylcyclopentadienyl radical", "formula": "C8H11", "smiles": "CC(C)C1=CC=C[CH]1", "spin": "doublet", "⟨S²⟩_in_ωB97M-V": 0.766}], "run_times": ["search over shapes, conformers and spins, with the learned potential OrbMol-v2, 2 runs (19 to 20 atoms): 40 to 87 s each on 4 vCPUs (AMD EPYC, Intel Xeon).", "PBE0-D3(BJ) relaxations and vibrations, in the DFT code, 2 runs (19 to 20 atoms): 66 to 619 s each on 8 vCPUs (AMD EPYC).", "single points in four functionals, with PBE0's charges and bond orders, in the DFT code, 2 runs (19 to 20 atoms): 61 to 557 s each on 8 vCPUs (AMD EPYC).", "PBE0-D3(BJ) relaxations and vibrations, in the DFT code (1 atoms): 11 s on 4 vCPUs (AMD EPYC).", "single points in four functionals, with PBE0's charges and bond orders, in the DFT code (1 atoms): 19 s on 4 vCPUs (AMD EPYC).", "PBE0 single points without and with spin–orbit coupling, in the DFT code (20 atoms): 33 s on 8 vCPUs (AMD EPYC).", "CCSD(T) in a triple-zeta basis, and MP2 in a quadruple-zeta one, in the DFT code, 2 runs (19 to 20 atoms): 523 s each on 32 vCPUs (AMD EPYC, Intel Xeon).", "PBE0 single points without and with spin–orbit coupling, in the DFT code, 2 runs (1 to 19 atoms): 4 to 45 s each on 4 vCPUs (AMD EPYC).", "CCSD(T) in a triple-zeta basis, and MP2 in a quadruple-zeta one, in the DFT code (1 atoms): 6 s on 4 vCPUs (AMD EPYC).", "CCSD(T) in a triple-zeta basis, and MP2 in a quadruple-zeta one, in the DFT code, in which at least one calculation stopped for want of memory (19 atoms): 153 s on 16 vCPUs (AMD EPYC).", "PBE0-D3(BJ) single points of the two unrelaxed fragments, in the DFT code (19 atoms): 14 s on 8 vCPUs (AMD EPYC)."]}